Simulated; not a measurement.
{"formula": "Sc4Rh2PdSn", "space_group": "R-3m", "property": "orbital make-up of the electronic states", "method": {"name": "r²SCAN, with Löwdin's projections of the states", "program": "our DFT code", "known_error": "In our tests on 61 crystals, our DFT code and VASP agreed within 0.05 eV on a centre and 1 point on a share nine times in ten, but another choice of orbitals often changes a share by 10 to 60% of itself, and typically moves a centre by 0.1 eV, or by 0.3 for an early metal's d and 0.7 for a metal's p."}, "notes": ["Our DFT code projects the states on free atoms' orbitals, made orthogonal by Löwdin's method, and our own script averages over energy, so counts and shares are approximate.", "A shell's centre is the mean energy of the middle 80% of its filled states, over all its element's atoms, and its marks are the means around their 10% and 90% points. Its count includes its share of the bonds, so a formally empty shell has one too.", "Energies are from the Fermi level, and states are counted down to −12 eV, or −17 for Sc 3d, Sn 5s and Sn 5p. A shell may have gaps between its marks, so its centre is a mean and needn't be a level. Weight in a distant band can pull a mark far out, and the centre too.", "Densities of states are of both spins, and are converged to about 5%, except beside narrow peaks and in dips. Those at the Fermi level are averaged over about 0.1 eV, so beside a steep edge they take in its tail.", "The rest of the states lies in shells that aren't named, such as most elements' outer s, or in no orbital, as between the atoms. Most metals' empty p shells aren't projected on, so their neighbours' counts and shares take in part of that weight.", "The d shell of Sc is wide enough to take in part of the neighbours' states, so its weight in the filled states and at the Fermi level can be too high.", "These states are calculated without spin–orbit coupling, which would split Sn 5p."], "structure": {"cell": {"a": 4.688, "c": 23.153}, "sites": [["Sc", "6c", 0, 0, 0.1183], ["Sc", "6c", 0, 0, 0.3702], ["Rh", "6c", 0, 0, 0.2497], ["Pd", "3a", 0, 0, 0], ["Sn", "3b", 0, 0, 0.5]], "relaxed_in": "r²SCAN", "starting_structure": "a calculated one from the Alexandria database"}, "values": {"filled_shells": {"Sc 3d": {"electrons_per_atom": 1.8, "centre_eV": -2.43, "lower_mark_eV": -4.4, "upper_mark_eV": -0.5}, "Rh 4d": {"electrons_per_atom": 8.4, "centre_eV": -2.59, "lower_mark_eV": -3.8, "upper_mark_eV": -1.4}, "Pd 4d": {"electrons_per_atom": 9.3, "centre_eV": -3.83, "lower_mark_eV": -4.4, "upper_mark_eV": -2.4}, "Sn 5s": {"electrons_per_atom": 1.4, "centre_eV": -8.17, "lower_mark_eV": -9.0, "upper_mark_eV": -3.4}, "Sn 5p": {"electrons_per_atom": 3.3, "centre_eV": -3.07, "lower_mark_eV": -4.9, "upper_mark_eV": -0.8}}, "states_at_the_fermi_level_per_eV_per_atom": 0.49, "mean_states_per_eV_per_atom_in_ranges_from_the_fermi_level": {"−1.5 to 0 eV": 0.51, "−0.3 to 0 eV": 0.5, "0 to 0.3 eV": 0.54, "0 to 1.5 eV": 1.08}, "shares_at_the_fermi_level_percent": {"Sc 3d": 46, "Rh 4d": 24, "Sn 5p": 7, "Pd 4d": 6, "Sn 5s": 1, "the rest": 15}, "states_at_the_fermi_level_per_eV_per_atom_of_its_element": {"Sc 3d": 0.46, "Rh 4d": 0.48, "Pd 4d": 0.24, "Sn 5s": 0.031, "Sn 5p": 0.29}}, "ground_state": {"method": "r²SCAN", "program": "our DFT code", "energy_above_hull_meV_per_atom": 102, "magnetic_order": "none"}, "notes_on_the_results": {"notes": ["Within 1.5 eV of the Fermi level the density of states, per eV and atom and averaged over about 0.1 eV, is highest (2.04) at +1.45 eV. Within 1.5 eV of the Fermi level it is lowest (0.34) at −1.45 eV."]}, "run_times": {"this_property": ["Our DFT code, r²SCAN single point with density of states (8 atoms, 9×9×9 k-mesh, 17×17×17 k-mesh for the density of states): 46 s on 16 vCPUs (Intel Xeon)."]}}